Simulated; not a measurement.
{"material": "amorphous SiO₂/largely crystalline HfO₂ with an oxide layer of 75% In and 25% Mg", "family": "dipole layers between amorphous silica and largely crystalline hafnia", "design": {"dopant": "Mg", "codopant": "In", "share": 75}, "added_cations_1e14_per_cm2": {"In": 5.44, "Mg": 1.81}, "method": "Learned potentials made this structure. NEP89 quenched the two films, and PET-MAD relaxed them, and then, with every mass set to 25 u, melted the middle of the stack at 5000 K, held it at 3200 K for 4.5 ps, cooled it to 1400 K in 9 ps and then to 100 K, and relaxed it. r²SCAN at 500 eV (PAW, Γ point, dipole correction) then relaxed it for up to 12 steps, towards 0.12 eV/Å. Atoms tagged 0 stayed where the potentials put them, and those tagged 2 moved as one body. The undoped stacks' and crystalline oxides' values were calculated beforehand in the DFT code, with the same PAW files. A threshold shift is the vacuum step of a blank, which is the same stack with a layer of HfO₂, less this stack's.", "check_against_measurements": "This method missed its check: for six elements, differences between mean shifts were 0.32 V off, where 0.25 was allowed and predicting no change gives 0.44. That supports a large change's direction, and not its size. The other quantities are unchecked. No measured shift was compared for In.", "limits": "There is no silicon channel, gate metal or fixed charge, and the layer was put at the interface by hand. The potentials have no explicit long-range electrostatics. PET-MAD's energies favour large dipoles more than r²SCAN's do, so it probably exaggerates differences between layers. The slab's free faces can set its gap. The melt's height is fixed by an assumed volume for each oxide, which the added thickness mostly repeats.", "note": "This is one small glass. Its step scatters from glass to glass by 0.6 to 1.2 V, depending on the layer, so only the mean of many is a prediction. A state's shares are as the DFT code divides it among the atoms, and another division would give other shares.", "zero_of_the_shifts": "The blank only adds HfO₂ to HfO₂, which should shift nothing, yet its vacuum step lies 0.26 ± 0.05 V from that of the stack with no layer, for an unknown cause. So the zero of these shifts is unsure by about that much, and those from the blank were mostly more negative than the measured ones.", "threshold_shift_of_all_cells_V": {"mean": -0.276, "standard_error": 0.065, "cells": 128, "mean_from_the_stack_with_no_layer": -0.012}, "r2SCAN": {"vacuum_step_hafnia_less_silica_eV": -0.721, "slab_gap_eV": 3.286, "highest_filled_state_shares": {"O": 0.94, "Si": 0.0, "Hf": 0.05, "Mg": 0.0, "In": 0.01}, "lowest_empty_state_shares": {"O": 0.56, "Si": 0.04, "Hf": 0.06, "Mg": 0.0, "In": 0.33}, "threshold_shift_V": -1.207, "largest_force_left_eV_per_angstrom": 0.116, "dopants": {"In": {"effective_coordination_number": 4.93, "oxygen_bond_angstrom": 2.15, "share_of_its_oxygens_on_Si": 0.23, "share_of_its_oxygens_on_Hf": 0.85}, "Mg": {"effective_coordination_number": 3.91, "oxygen_bond_angstrom": 1.983, "share_of_its_oxygens_on_Si": 0.86, "share_of_its_oxygens_on_Hf": 0.43}}, "Si_O_Si_bridges": 43, "oxygens_on_one_Si": 11, "O_O_bonds": 0}, "structure_from_the_learned_potentials": {"cell_angstrom": [10.5, 10.5, 29.0], "elements": "O O O O Si O O Si Si Si O O Si O O O O Si Si O O O O O Si Si O Si O O O O O Si Si Si O Si Si Si Si O O O O O O Si O O O O O O O O O O Si Si Si O O Si O O Si O O O Si O O O O O Hf O O Hf O O O O Hf O O O O O O O Hf O Hf O Hf O O Hf O O Hf Hf Hf Hf O Hf Hf O O Hf O O Hf O O O O O O Hf Hf O Hf O O O O O Hf Hf Hf O O Hf O Hf O O Hf O O O O O O Mg In In O In In In O O O O O In Mg O O", "tags": "1011010000011000100100010110010101111111100011011001010111101110100100012111122221221221111122111222111211122112121221212111211212122222122112221111111111111111111", "positions_angstrom": [[1.692, 6.066, 10.783], [8.428, 9.501, 7.556], [1.178, 2.473, 9.789], [0.449, 5.147, 15.577], [6.46, 1.243, 6.079], [7.2, 5.671, 11.068], [7.334, 5.438, 5.796], [0.918, 10.482, 6.593], [5.293, 10.36, 8.324], [8.407, 6.592, 6.254], [3.147, 2.494, 6.162], [1.042, 3.096, 17.493], [8.198, 6.91, 10.76], [2.041, 4.934, 6.132], [6.105, 4.55, 8.046], [6.341, 0.931, 7.672], [5.261, 0.042, 9.916], [0.314, 2.493, 8.406], [7.405, 8.448, 8.251], [1.814, 9.955, 10.528], [0.814, 1.424, 7.316], [8.409, 8.034, 5.424], [5.873, 8.886, 7.862], [4.818, 5.23, 10.243], [0.693, 5.272, 7.0], [4.456, 0.722, 13.425], [3.048, 0.429, 16.122], [3.574, 0.929, 6.207], [9.287, 2.164, 8.799], [5.243, 2.695, 9.817], [3.861, 0.274, 7.683], [0.894, 9.235, 13.098], [2.281, 0.068, 5.695], [0.626, 9.585, 9.459], [1.879, 5.718, 15.018], [2.121, 5.265, 12.129], [5.311, 7.086, 12.266], [0.552, 6.537, 9.734], [8.976, 1.391, 10.174], [9.451, 5.178, 14.941], [1.761, 10.25, 12.163], [7.872, 6.982, 7.747], [10.147, 10.115, 5.645], [5.003, 0.852, 5.409], [8.387, 7.718, 12.188], [0.251, 8.1, 9.855], [0.218, 3.897, 7.665], [5.788, 1.408, 10.636], [1.213, 1.278, 12.257], [9.927, 5.966, 6.229], [1.153, 6.205, 8.228], [3.696, 5.054, 12.446], [7.592, 0.254, 5.419], [3.204, 6.063, 18.024], [3.555, 4.084, 8.173], [8.066, 9.519, 14.36], [7.423, 1.312, 10.566], [6.005, 4.384, 12.793], [0.738, 2.528, 11.379], [6.264, 4.364, 6.414], [5.341, 5.532, 11.789], [9.848, 0.017, 9.981], [9.539, 6.063, 10.201], [4.898, 4.13, 9.086], [9.579, 2.406, 11.348], [6.743, 2.852, 5.964], [3.355, 4.049, 6.547], [1.345, 3.835, 12.041], [0.94, 9.397, 7.797], [4.732, 4.597, 5.859], [8.635, 9.6, 5.946], [7.615, 8.165, 9.841], [4.596, 9.573, 21.775], [8.916, 6.744, 14.882], [8.826, 2.391, 17.97], [5.94, 7.931, 19.862], [2.212, 2.258, 15.831], [7.365, 0.826, 23.535], [2.067, 9.571, 21.569], [0.825, 2.573, 23.158], [7.364, 7.829, 23.547], [3.864, 2.035, 14.226], [7.364, 4.322, 23.541], [4.921, 4.327, 23.584], [1.936, 9.678, 19.516], [4.921, 7.821, 23.586], [4.6, 2.575, 21.77], [5.724, 9.189, 17.679], [8.431, 0.698, 20.01], [8.316, 9.735, 17.592], [2.364, 7.132, 15.609], [3.121, 9.186, 17.946], [6.07, 2.574, 23.164], [9.843, 9.572, 21.778], [4.499, 4.42, 17.667], [0.158, 6.1, 18.086], [7.367, 2.42, 19.412], [4.923, 0.826, 23.586], [7.316, 6.082, 21.586], [6.068, 9.573, 23.167], [6.267, 7.711, 15.351], [3.206, 7.752, 20.018], [6.8, 9.788, 15.99], [0.819, 6.074, 23.16], [2.035, 2.629, 19.333], [9.733, 7.921, 18.14], [0.53, 1.343, 15.609], [3.482, 7.823, 22.055], [6.064, 6.074, 23.167], [8.426, 4.387, 19.695], [3.207, 0.861, 19.874], [8.729, 7.825, 22.068], [5.905, 3.608, 18.736], [7.314, 9.575, 21.582], [9.897, 4.171, 18.029], [4.598, 6.075, 21.767], [10.177, 4.327, 23.588], [8.581, 4.63, 16.245], [2.118, 7.826, 23.533], [0.245, 9.145, 16.841], [9.845, 6.077, 21.774], [1.758, 6.031, 19.464], [7.131, 9.632, 19.426], [0.763, 8.024, 19.498], [3.484, 4.324, 22.052], [3.456, 2.578, 17.604], [0.677, 4.207, 19.694], [2.071, 2.576, 21.569], [5.434, 10.094, 14.132], [2.118, 4.32, 23.526], [4.504, 7.71, 18.482], [3.486, 0.824, 22.052], [8.732, 4.326, 22.067], [10.178, 0.825, 23.587], [9.847, 2.577, 21.774], [0.823, 9.571, 23.159], [6.014, 0.843, 19.274], [8.735, 0.825, 22.064], [2.118, 0.821, 23.523], [3.253, 10.302, 12.79], [6.96, 6.051, 16.178], [2.068, 6.08, 21.573], [10.176, 7.822, 23.591], [7.32, 2.579, 21.58], [5.752, 6.132, 17.909], [1.531, 6.02, 13.437], [8.116, 6.814, 17.646], [4.552, 3.968, 14.13], [2.137, 9.105, 16.005], [9.964, 0.724, 17.29], [3.234, 4.262, 19.82], [4.55, 0.69, 17.745], [6.479, 8.342, 13.307], [9.65, 8.383, 13.714], [5.48, 4.638, 15.879], [2.824, 4.38, 15.269], [5.32, 1.372, 12.166], [6.122, 1.021, 16.389], [0.822, 0.74, 18.933], [7.235, 6.208, 19.502], [7.892, 4.237, 12.28], [9.192, 4.407, 13.599], [8.593, 8.019, 19.886]]}, "structure_after_r2SCAN": {"cell_angstrom": [10.5, 10.5, 29.0], "elements": "O O O O Si O O Si Si Si O O Si O O O O Si Si O O O O O Si Si O Si O O O O O Si Si Si O Si Si Si Si O O O O O O Si O O O O O O O O O O Si Si Si O O Si O O Si O O O Si O O O O O Hf O O Hf O O O O Hf O O O O O O O Hf O Hf O Hf O O Hf O O Hf Hf Hf Hf O Hf Hf O O Hf O O Hf O O O O O O Hf Hf O Hf O O O O O Hf Hf Hf O O Hf O Hf O O Hf O O O O O O Mg In In O In In In O O O O O In Mg O O", "tags": "1011010000011000100100010110010101111111100011011001010111101110100100012111122221221221111122111222111211122112121221212111211212122222122112221111111111111111111", "positions_angstrom": [[1.739, 6.021, 10.686], [8.428, 9.501, 7.556], [1.208, 2.456, 9.76], [0.485, 5.089, 15.36], [6.46, 1.243, 6.079], [7.211, 5.752, 10.954], [7.334, 5.438, 5.796], [0.918, 10.482, 6.593], [5.293, 10.36, 8.324], [8.407, 6.592, 6.254], [3.147, 2.494, 6.162], [1.084, 3.029, 17.124], [8.28, 6.945, 10.715], [2.041, 4.934, 6.132], [6.105, 4.55, 8.046], [6.341, 0.931, 7.672], [5.28, 0.057, 9.911], [0.314, 2.493, 8.406], [7.405, 8.448, 8.251], [1.853, 9.91, 10.476], [0.814, 1.424, 7.316], [8.409, 8.034, 5.424], [5.873, 8.886, 7.862], [4.823, 5.283, 10.171], [0.693, 5.272, 7.0], [4.53, 0.763, 13.291], [3.088, 0.425, 15.728], [3.574, 0.929, 6.207], [9.287, 2.164, 8.799], [5.264, 2.708, 9.796], [3.861, 0.274, 7.683], [1.126, 9.221, 13.157], [2.281, 0.068, 5.695], [0.638, 9.558, 9.445], [1.92, 5.701, 14.823], [2.182, 5.254, 12.031], [5.343, 7.187, 12.101], [0.564, 6.522, 9.713], [9.023, 1.372, 10.165], [9.511, 5.142, 14.656], [1.867, 10.231, 12.096], [7.872, 6.982, 7.747], [10.147, 10.115, 5.645], [5.003, 0.852, 5.409], [8.566, 7.726, 12.125], [0.25, 8.081, 9.86], [0.218, 3.897, 7.665], [5.847, 1.426, 10.585], [1.257, 1.229, 12.203], [9.927, 5.966, 6.229], [1.153, 6.205, 8.228], [3.758, 5.139, 12.36], [7.592, 0.254, 5.419], [3.234, 6.025, 17.647], [3.555, 4.084, 8.173], [8.135, 9.646, 14.078], [7.469, 1.307, 10.512], [6.079, 4.46, 12.651], [0.795, 2.504, 11.356], [6.264, 4.364, 6.414], [5.417, 5.626, 11.672], [9.879, -0.002, 9.965], [9.561, 6.022, 10.141], [4.898, 4.13, 9.086], [9.638, 2.385, 11.325], [6.743, 2.852, 5.964], [3.355, 4.049, 6.547], [1.493, 3.774, 12.002], [0.94, 9.397, 7.797], [4.732, 4.597, 5.859], [8.635, 9.6, 5.946], [7.666, 8.216, 9.832], [4.691, 9.546, 21.332], [8.958, 6.695, 14.663], [8.883, 2.366, 17.55], [5.983, 7.909, 19.428], [2.233, 2.245, 15.476], [7.46, 0.8, 23.092], [2.162, 9.544, 21.126], [0.92, 2.546, 22.714], [7.46, 7.802, 23.103], [3.892, 2.092, 13.997], [7.46, 4.295, 23.098], [5.017, 4.3, 23.14], [2.035, 9.64, 19.067], [5.016, 7.794, 23.143], [4.696, 2.548, 21.327], [5.748, 9.228, 17.301], [8.527, 0.67, 19.569], [8.396, 9.704, 17.198], [2.456, 7.106, 15.365], [3.124, 9.122, 17.456], [6.165, 2.547, 22.72], [9.938, 9.546, 21.335], [4.543, 4.393, 17.351], [0.17, 6.073, 17.716], [7.432, 2.382, 18.989], [5.018, 0.799, 23.143], [7.411, 6.055, 21.142], [6.164, 9.546, 22.724], [6.366, 7.72, 15.038], [3.254, 7.754, 19.578], [6.817, 9.878, 15.651], [0.915, 6.047, 22.716], [2.106, 2.619, 18.924], [9.755, 7.892, 17.645], [0.552, 1.326, 15.184], [3.577, 7.796, 21.611], [6.16, 6.047, 22.724], [8.529, 4.343, 19.296], [3.283, 0.835, 19.42], [8.824, 7.798, 21.625], [5.996, 3.658, 18.415], [7.41, 9.548, 21.138], [9.95, 4.137, 17.634], [4.694, 6.048, 21.324], [10.272, 4.3, 23.145], [8.592, 4.548, 15.892], [2.213, 7.8, 23.09], [0.127, 8.931, 16.016], [9.94, 6.05, 21.33], [1.784, 6.045, 19.038], [7.202, 9.607, 19.031], [0.809, 8.055, 18.944], [3.58, 4.298, 21.608], [3.514, 2.562, 17.227], [0.771, 4.197, 19.284], [2.167, 2.549, 21.126], [5.481, 10.118, 13.979], [2.213, 4.294, 23.083], [4.545, 7.703, 18.036], [3.582, 0.797, 21.609], [8.828, 4.299, 21.623], [10.273, 0.798, 23.143], [9.943, 2.55, 21.331], [0.918, 9.544, 22.716], [6.08, 0.826, 18.921], [8.83, 0.798, 21.62], [2.213, 0.794, 23.08], [3.392, 10.33, 12.589], [6.992, 6.011, 15.791], [2.164, 6.053, 21.13], [10.271, 7.795, 23.147], [7.415, 2.552, 21.137], [5.773, 6.126, 17.507], [1.499, 6.032, 13.268], [8.145, 6.753, 17.271], [4.596, 3.987, 13.904], [2.146, 9.126, 15.45], [9.975, 0.706, 16.833], [3.338, 4.206, 19.39], [4.585, 0.692, 17.395], [6.635, 8.396, 13.042], [9.783, 8.458, 13.825], [5.53, 4.593, 15.563], [2.853, 4.361, 15.02], [5.457, 1.442, 12.121], [6.233, 1.122, 16.138], [0.899, 0.624, 18.39], [7.265, 6.152, 19.085], [7.93, 4.235, 12.056], [9.311, 4.425, 13.28], [8.665, 7.997, 19.44]]}, "run_times": ["melt and quench of 2 cells with the learned potential PET-MAD, 64 runs (163 atoms): 2,043 to 5,865 s each on 4 vCPUs (AMD EPYC, Intel Xeon).", "r²SCAN relaxation, 128 runs (163 atoms): 87 to 713 s each on 16 vCPUs (AMD EPYC, Intel Xeon).", "HSE06 single point, 4 runs (163 atoms): 634 to 851 s each on 16 vCPUs (AMD EPYC, Intel Xeon)."]}